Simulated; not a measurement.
{"material": "amorphous Si₀.₈Zr₀.₂O₂ on monolayer WS₂", "family": "amorphous insulators on monolayer channels", "design": {"channel": "WS2", "host": "Si", "guest": "Zr", "share": 0.2, "nitrogen": 0}, "what": "one periodic stack of amorphous Si₀.₈Zr₀.₂O₂ and monolayer WS₂, with two interfaces", "formula": "W12Zr8H8O84S24Si32", "method": "A stack is periodic, with one perfect trigonal prismatic sheet of 12 formula units between the two faces of a film of the insulator. The film was melted and quenched alone by the learned potential PET-MAD, with every mass set to 25 u, and four hydrogens on each face, which extra anions balance (two H₂O in an oxide). Restraints kept it within 21 Å, the anions apart, and each hydrogen on an anion near its face. That potential, with D3's dispersion, laid the sheet on the film and set the stack's height. Then r²SCAN+rVV10 relaxed its atoms for up to about eight steps at Γ, and r²SCAN at one other k-point lined up the sheet and the film's middle by the potentials at their atoms. The insulator's edges are medians over 6 cells of the glass alone, which PET-MAD quenched and r²SCAN relaxed. They are from PBE0 with 1/ε∞ of exact exchange, in one snapshot of PET-MAD's zero-point and 300 K vibrations. The sheet is cut from the 2H crystal, as r²SCAN+rVV10 relaxes that. Its edges are the free sheet's in HSE06, each moved as spin–orbit coupling moves r²SCAN's. The code is our DFT code, but for the crystal, the spin–orbit shifts and the glass's ε∞, which are VASP's.", "check_against_measurements": {"summary": "This method failed its check, against 20 barriers for holes by photoemission on MoS₂ and WS₂ of one or more layers. A change of insulator was 1.31 eV off (root mean square), where 0.5 was allowed and predicting no change gives 1.28. The values were 1.0 eV off, and the worst, one each of TiO₂ and ZnO, 2.5 eV. Three changes of channel on silica were 0.95 eV off, against 0.57. Six conduction edges by internal photoemission were from 0.4 eV too low to 1.4 eV too high. These figures are from before hydrogen was tethered to the anions in the melt. The channel's gap, which the barrier for electrons subtracts, is unchecked, as are the density, the permittivity and the bonds.", "properties": {}}, "caveats": ["The barriers rest on the dipoles of the film's faces, which the potential and the assumed amount of hydrogen set, and the standard errors leave that out. The potential feels no long-range field, and nothing keeps a film unpolarised. So a stack's barriers are for the film's middle, between faces whose own can differ by 2 eV. An insulator that is grown on a sheet may meet it quite differently, and its screening of the sheet's gap isn't included.", "A stack has a gap if r²SCAN gives it over 0.3 eV at its one k-point. The others are averaged in, and the mean is unsound if they are the majority.", "By our own rule, a cell is partly crystallised if its cations' strongest Bragg peak is over half a perfect crystal's. Glassy ones have 0.15 to 0.4 of it, and some lie between.", "The hybrid's gaps of these glasses can miss those of real films by about 2 eV either way. Silica's is 9.9 eV against a measured 8.9 (Afanas'ev and Stesmans, 2000).", "The quick quench leaves defects in some films, such as molecules of water, or silicon with under four anions."], "against_photoemission": "This very pair wasn't compared. In the check's SiO₂ on monolayer WS₂, the barrier for holes is 0.97 eV above one group's measured value. In the check's SiO₂ on multilayer WS₂, the insulator's conduction edge over the channel's valence edge is 0.59 eV above one group's measured value, and the barrier for holes is 0.85 eV above one group's measured value. This design may miss by another amount.", "this_stack": {"electron_barrier_ev": 2.653, "hole_barrier_ev": 4.238, "r2scan_gap_at_one_k_point_ev": 2.468}, "mean_of_all_stacks": {"electron_barrier_ev": 2.551, "hole_barrier_ev": 4.341, "percent_with_a_gap": 100.0}, "partly_crystallised": false, "strongest_bragg_peak_of_the_cations": 0.224, "closest_pair_across_without_hydrogen": {"atoms": "S–O", "angstrom": 3.04}, "hydrogens_on_no_anion": 0, "quench_ps": 13.8, "structure_from_learned_potential": {"lattice_angstrom": [[10.97, 0.0, 0.0], [-5.485, 9.5, 0.0], [0.0, 0.0, 27.255]], "sites_fractional": [["W", 0.1572, 0.6546, 0.0612], ["S", 0.8237, 0.3205, 0.005], ["S", 0.8239, 0.3216, 0.119], ["W", 0.3239, 0.9878, 0.0612], ["S", 0.9902, 0.6535, 0.0038], ["S", 0.9896, 0.6538, 0.118], ["W", 0.1568, 0.1541, 0.0613], ["S", 0.8247, 0.8213, 0.0036], ["S", 0.8238, 0.82, 0.1184], ["W", 0.3229, 0.4863, 0.0609], ["S", 0.9904, 0.1547, 0.0042], ["S", 0.9904, 0.1539, 0.1192], ["W", 0.491, 0.8219, 0.0606], ["S", 0.1563, 0.4875, 0.0043], ["S", 0.1577, 0.4887, 0.1187], ["W", 0.4903, 0.3208, 0.0616], ["S", 0.1576, 0.9876, 0.0038], ["S", 0.1573, 0.9875, 0.1183], ["W", 0.6587, 0.6541, 0.0606], ["S", 0.324, 0.3202, 0.0038], ["S", 0.3237, 0.3211, 0.1187], ["W", 0.8242, 0.9875, 0.0614], ["S", 0.4907, 0.6541, 0.0036], ["S", 0.4915, 0.6541, 0.1167], ["W", 0.6572, 0.154, 0.0618], ["S", 0.3236, 0.8213, 0.0037], ["S", 0.3245, 0.8216, 0.1181], ["W", 0.8233, 0.4873, 0.0613], ["S", 0.4915, 0.1546, 0.0044], ["S", 0.49, 0.1542, 0.1189], ["W", 0.9906, 0.8209, 0.0611], ["S", 0.6566, 0.486, 0.0041], ["S", 0.657, 0.4882, 0.1185], ["W", 0.9906, 0.3204, 0.0619], ["S", 0.6582, 0.989, 0.0039], ["S", 0.6565, 0.9867, 0.1186], ["Zr", 0.3116, 0.1905, 0.6764], ["O", 0.4115, 0.0263, 0.8875], ["Si", 0.2937, 0.1241, 0.3133], ["O", 0.1587, 0.7446, 0.7345], ["O", 0.0888, 0.2458, 0.7774], ["O", 0.2643, 0.9099, 0.5079], ["O", 0.3048, 0.0156, 0.7139], ["O", 0.5917, 0.5373, 0.5799], ["O", 0.9337, 0.9916, 0.8302], ["O", 0.0172, 0.3027, 0.6828], ["Zr", 0.8975, 0.6902, 0.4609], ["Si", 0.5496, 0.1744, 0.8698], ["Si", 0.616, 0.8721, 0.5273], ["O", 0.1775, 0.0481, 0.3552], ["Si", 0.8027, 0.5514, 0.8431], ["O", 0.8621, 0.1938, 0.8319], ["Si", 0.2808, 0.1862, 0.5576], ["Si", 0.537, 0.0913, 0.3561], ["Si", 0.2769, 0.6545, 0.6039], ["Si", 0.4554, 0.5416, 0.6989], ["O", 0.2003, 0.623, 0.3515], ["Si", 0.2664, 0.9166, 0.8596], ["Si", 0.0801, 0.4602, 0.3625], ["O", 0.0821, 0.4383, 0.4219], ["O", 0.6238, 0.0489, 0.3161], ["O", 0.4457, 0.284, 0.5441], ["O", 0.3734, 0.5864, 0.5882], ["O", 0.5567, 0.6606, 0.659], ["Si", 0.0276, 0.1941, 0.7202], ["O", 0.5551, 0.5888, 0.2604], ["Si", 0.0001, 0.888, 0.8252], ["Si", 0.8562, 0.308, 0.8689], ["Si", 0.8324, 0.1458, 0.4877], ["Si", 0.5391, 0.6418, 0.6002], ["O", 0.7836, 0.9845, 0.2441], ["O", 0.5614, 0.3554, 0.2326], ["O", 0.8851, 0.9461, 0.3191], ["O", 0.2777, 0.1121, 0.6093], ["O", 0.7276, 0.4635, 0.4478], ["O", 0.785, 0.6, 0.2292], ["Si", 0.7308, 0.8866, 0.4282], ["O", 0.0424, 0.799, 0.3021], ["O", 0.7007, 0.2259, 0.8963], ["Zr", 0.6683, 0.9043, 0.3056], ["Si", 0.0127, 0.3985, 0.6385], ["O", 0.8815, 0.4568, 0.8459], ["Si", 0.1874, 0.3163, 0.2916], ["O", 0.6422, 0.8067, 0.4772], ["Si", 0.6124, 0.4352, 0.7484], ["Si", 0.7985, 0.415, 0.4924], ["O", 0.0942, 0.8792, 0.4359], ["O", 0.2067, 0.2788, 0.5686], ["O", 0.3764, 0.3921, 0.6707], ["O", 0.7354, 0.5528, 0.8957], ["O", 0.8004, 0.2728, 0.4805], ["O", 0.7178, 0.4024, 0.5431], ["O", 0.2566, 0.6954, 0.4603], ["O", 0.2067, 0.4564, 0.5057], ["O", 0.9882, 0.9244, 0.231], ["Si", 0.1053, 0.8844, 0.2519], ["Si", 0.1962, 0.897, 0.753], ["O", 0.9835, 0.828, 0.517], ["O", 0.1347, 0.7986, 0.2098], ["Si", 0.9351, 0.1232, 0.8004], ["O", 0.5812, 0.1633, 0.813], ["Zr", 0.3267, 0.7419, 0.7063], ["O", 0.0592, 0.1825, 0.2628], ["Zr", 0.7676, 0.4386, 0.372], ["O", 0.1304, 0.9388, 0.8649], ["O", 0.9495, 0.5578, 0.4938], ["Si", 0.7167, 0.3446, 0.6677], ["Si", 0.6444, 0.5043, 0.2616], ["Zr", 0.3887, 0.7405, 0.3807], ["O", 0.4262, 0.7177, 0.2198], ["O", 0.5947, 0.325, 0.6277], ["O", 0.6834, 0.47, 0.8018], ["O", 0.3441, 0.5785, 0.7228], ["O", 0.446, 0.1443, 0.3245], ["O", 0.7314, 0.4617, 0.7075], ["O", 0.0653, 0.914, 0.7698], ["O", 0.6606, 0.1955, 0.695], ["O", 0.2069, 0.68, 0.5562], ["O", 0.1184, 0.1344, 0.6942], ["O", 0.4341, 0.9432, 0.3843], ["Zr", 0.5166, 0.0937, 0.7463], ["Zr", 0.0019, 0.8652, 0.3649], ["O", 0.4825, 0.9014, 0.738], ["O", 0.4604, 0.85, 0.5237], ["O", 0.6268, 0.8449, 0.3808], ["O", 0.728, 0.0383, 0.5294], ["O", 0.6329, 0.7928, 0.5739], ["O", 0.2717, 0.4655, 0.2613], ["O", 0.9256, 0.4226, 0.3457], ["Si", 0.2244, 0.5294, 0.4536], ["O", 0.9167, 0.6549, 0.3885], ["O", 0.0217, 0.3522, 0.583], ["O", 0.8374, 0.8295, 0.418], ["O", 0.8059, 0.0556, 0.4373], ["O", 0.9009, 0.719, 0.8307], ["O", 0.1972, 0.0954, 0.5095], ["Si", 0.5868, 0.388, 0.5739], ["O", 0.872, 0.0769, 0.7438], ["O", 0.2149, 0.7575, 0.8779], ["O", 0.3679, 0.7936, 0.6362], ["Si", 0.1352, 0.9342, 0.493], ["O", 0.9827, 0.3461, 0.9076], ["O", 0.8681, 0.4019, 0.6422], ["O", 0.461, 0.7213, 0.3094], ["O", 0.5075, 0.2939, 0.8846], ["Si", 0.2961, 0.7847, 0.512], ["O", 0.3628, 0.5723, 0.4206], ["O", 0.1526, 0.5554, 0.6437], ["O", 0.3085, 0.2778, 0.304], ["O", 0.4807, 0.2741, 0.738], ["O", 0.246, 0.0348, 0.2622], ["O", 0.6472, 0.2294, 0.3853], ["O", 0.1202, 0.3496, 0.3382], ["O", 0.3043, 0.9423, 0.8009], ["O", 0.992, 0.203, 0.505], ["O", 0.6762, 0.4827, 0.318], ["Si", 0.4203, 0.6113, 0.2624], ["Si", 0.1068, 0.3228, 0.5404], ["Si", 0.9369, 0.0171, 0.2625], ["O", 0.5554, 0.5436, 0.7424], ["H", 0.4453, 0.7002, 0.1866], ["H", 0.8267, 0.7009, 0.229], ["H", 0.5207, 0.2718, 0.2525], ["H", 0.1827, 0.7489, 0.2191], ["H", 0.6468, 0.467, 0.9018], ["H", 0.413, 0.2729, 0.8779], ["H", 0.0248, 0.4382, 0.9221], ["H", 0.2844, 0.7287, 0.879]]}, "structure_after_r2scan": {"lattice_angstrom": [[10.97, 0.0, 0.0], [-5.485, 9.5, 0.0], [0.0, 0.0, 27.255]], "sites_fractional": [["W", 0.1501, 0.6246, 0.0621], ["S", 0.8165, 0.2906, 0.0054], ["S", 0.8165, 0.2908, 0.1204], ["W", 0.317, 0.9579, 0.0619], ["S", 0.9827, 0.6233, 0.0044], ["S", 0.9829, 0.6239, 0.1195], ["W", 0.1498, 0.1244, 0.0618], ["S", 0.8171, 0.791, 0.0042], ["S", 0.8172, 0.7905, 0.1196], ["W", 0.3164, 0.457, 0.062], ["S", 0.9829, 0.1247, 0.0044], ["S", 0.9832, 0.1236, 0.1198], ["W", 0.4835, 0.7912, 0.0616], ["S", 0.1498, 0.4576, 0.0049], ["S", 0.1505, 0.4582, 0.1199], ["W", 0.4833, 0.291, 0.0625], ["S", 0.1504, 0.9578, 0.0041], ["S", 0.1506, 0.9587, 0.119], ["W", 0.651, 0.624, 0.0618], ["S", 0.3171, 0.2909, 0.0044], ["S", 0.3159, 0.2905, 0.1199], ["W", 0.8169, 0.9573, 0.062], ["S", 0.4836, 0.6237, 0.0043], ["S", 0.4838, 0.6232, 0.1188], ["W", 0.65, 0.1242, 0.0626], ["S", 0.3166, 0.791, 0.0042], ["S", 0.3172, 0.7914, 0.1194], ["W", 0.8163, 0.4571, 0.0625], ["S", 0.4844, 0.1253, 0.0049], ["S", 0.4829, 0.1239, 0.1201], ["W", 0.9836, 0.7909, 0.0618], ["S", 0.6496, 0.4562, 0.0049], ["S", 0.65, 0.4578, 0.1199], ["W", 0.9831, 0.2907, 0.0625], ["S", 0.6504, 0.9584, 0.0044], ["S", 0.6501, 0.9569, 0.1196], ["Zr", 0.3152, 0.2017, 0.6758], ["O", 0.4063, 0.0329, 0.8875], ["Si", 0.2946, 0.1305, 0.3115], ["O", 0.1575, 0.754, 0.733], ["O", 0.0841, 0.2506, 0.7777], ["O", 0.262, 0.9177, 0.5086], ["O", 0.3053, 0.0263, 0.7141], ["O", 0.5945, 0.5482, 0.5799], ["O", 0.9267, 0.9942, 0.8286], ["O", 0.02, 0.3119, 0.683], ["Zr", 0.8994, 0.7023, 0.4601], ["Si", 0.5449, 0.1818, 0.8709], ["Si", 0.6156, 0.8839, 0.5256], ["O", 0.177, 0.057, 0.3533], ["Si", 0.8026, 0.5565, 0.8425], ["O", 0.8506, 0.1935, 0.829], ["Si", 0.2851, 0.1965, 0.5573], ["Si", 0.5375, 0.097, 0.3558], ["Si", 0.2785, 0.6649, 0.6042], ["Si", 0.4607, 0.5537, 0.6976], ["O", 0.2081, 0.6376, 0.3519], ["Si", 0.2621, 0.9235, 0.8594], ["Si", 0.09, 0.4734, 0.3615], ["O", 0.0882, 0.4478, 0.421], ["O", 0.618, 0.0521, 0.3139], ["O", 0.4502, 0.2951, 0.5441], ["O", 0.3748, 0.5968, 0.588], ["O", 0.561, 0.6742, 0.6578], ["Si", 0.0281, 0.201, 0.72], ["O", 0.5661, 0.5826, 0.2597], ["Si", 0.9962, 0.8932, 0.824], ["Si", 0.8509, 0.3091, 0.8673], ["Si", 0.837, 0.1586, 0.4879], ["Si", 0.5413, 0.6531, 0.5991], ["O", 0.7901, 0.0045, 0.2426], ["O", 0.5694, 0.3454, 0.2338], ["O", 0.8871, 0.9596, 0.3172], ["O", 0.2814, 0.121, 0.6087], ["O", 0.7328, 0.4741, 0.4484], ["O", 0.7976, 0.589, 0.2301], ["Si", 0.7358, 0.9037, 0.4265], ["O", 0.0348, 0.8057, 0.3014], ["O", 0.6974, 0.2303, 0.8956], ["Zr", 0.668, 0.9124, 0.301], ["Si", 0.0152, 0.4077, 0.639], ["O", 0.8787, 0.4593, 0.8446], ["Si", 0.1978, 0.3316, 0.2887], ["O", 0.6408, 0.8225, 0.4743], ["Si", 0.6138, 0.4444, 0.7481], ["Si", 0.8051, 0.4294, 0.4933], ["O", 0.0967, 0.8898, 0.4353], ["O", 0.2115, 0.2894, 0.5688], ["O", 0.383, 0.4042, 0.6691], ["O", 0.7387, 0.5596, 0.8955], ["O", 0.8098, 0.2888, 0.481], ["O", 0.7228, 0.4154, 0.5437], ["O", 0.2546, 0.7034, 0.4609], ["O", 0.2088, 0.4655, 0.5058], ["O", 0.9919, 0.9397, 0.2301], ["Si", 0.1019, 0.8912, 0.2513], ["Si", 0.1948, 0.9059, 0.7523], ["O", 0.9834, 0.8421, 0.5157], ["O", 0.1289, 0.7965, 0.2122], ["Si", 0.929, 0.1259, 0.7989], ["O", 0.5737, 0.1729, 0.8135], ["Zr", 0.3255, 0.7493, 0.7063], ["O", 0.0651, 0.199, 0.2613], ["Zr", 0.775, 0.4439, 0.373], ["O", 0.1264, 0.9463, 0.8636], ["O", 0.955, 0.5736, 0.4944], ["Si", 0.7183, 0.3525, 0.6682], ["Si", 0.6528, 0.4964, 0.2611], ["Zr", 0.3981, 0.7506, 0.3804], ["O", 0.4813, 0.7525, 0.2259], ["O", 0.5979, 0.3354, 0.6278], ["O", 0.6803, 0.4754, 0.802], ["O", 0.3474, 0.5876, 0.7216], ["O", 0.4457, 0.1501, 0.3248], ["O", 0.7343, 0.47, 0.7079], ["O", 0.0633, 0.9222, 0.7687], ["O", 0.6596, 0.2027, 0.6954], ["O", 0.2067, 0.6886, 0.5567], ["O", 0.1232, 0.1457, 0.6944], ["O", 0.4365, 0.9513, 0.3855], ["Zr", 0.5148, 0.1021, 0.7469], ["Zr", 0.0013, 0.8759, 0.3638], ["O", 0.4799, 0.9096, 0.7379], ["O", 0.4593, 0.8602, 0.5235], ["O", 0.6362, 0.8658, 0.3784], ["O", 0.7277, 0.0501, 0.5284], ["O", 0.6341, 0.802, 0.5712], ["O", 0.2857, 0.4801, 0.2576], ["O", 0.9342, 0.4333, 0.345], ["Si", 0.2275, 0.5402, 0.4539], ["O", 0.9179, 0.665, 0.3883], ["O", 0.0261, 0.3628, 0.5834], ["O", 0.84, 0.8428, 0.4174], ["O", 0.8131, 0.0721, 0.437], ["O", 0.9002, 0.7237, 0.829], ["O", 0.2022, 0.1079, 0.5087], ["Si", 0.5906, 0.3993, 0.5742], ["O", 0.8714, 0.0808, 0.7416], ["O", 0.211, 0.7647, 0.8773], ["O", 0.3699, 0.8043, 0.6363], ["Si", 0.1367, 0.9461, 0.4923], ["O", 0.9794, 0.3406, 0.9041], ["O", 0.8698, 0.4095, 0.6425], ["O", 0.4721, 0.7145, 0.3128], ["O", 0.5051, 0.3013, 0.8877], ["Si", 0.2943, 0.7927, 0.5122], ["O", 0.3689, 0.5861, 0.422], ["O", 0.1544, 0.5655, 0.6442], ["O", 0.3132, 0.2854, 0.3012], ["O", 0.4815, 0.284, 0.737], ["O", 0.2475, 0.0377, 0.2613], ["O", 0.6518, 0.234, 0.3848], ["O", 0.136, 0.3685, 0.3362], ["O", 0.3007, 0.9486, 0.8006], ["O", 0.995, 0.2113, 0.5062], ["O", 0.6819, 0.4793, 0.3183], ["Si", 0.4406, 0.6183, 0.2625], ["Si", 0.1107, 0.3328, 0.5409], ["Si", 0.9419, 0.0338, 0.2612], ["O", 0.5606, 0.5553, 0.7409], ["H", 0.4972, 0.7463, 0.1914], ["H", 0.8262, 0.6845, 0.2216], ["H", 0.5278, 0.2624, 0.2542], ["H", 0.0773, 0.6978, 0.2201], ["H", 0.6514, 0.4742, 0.9033], ["H", 0.4075, 0.275, 0.8893], ["H", 0.0237, 0.4296, 0.9209], ["H", 0.2803, 0.744, 0.8898]]}, "definitions": "The barrier for holes is the channel's valence edge less the insulator's, and that for electrons is the insulator's conduction edge less the channel's. By our own rule, the glass's valence edge passes over one filled level for every 20 anions, which in oxides usually puts it 0.2 to 0.7 eV under the highest, and with nitrogen can put it further. Its conduction edge passes over up to as many empty levels that are spread over fewer than ten atoms.", "run_times": ["r²SCAN and HSE06 on the channel in our DFT code, 2 runs (3 to 12 atoms): 22 to 28 s each on 16 vCPUs (AMD EPYC, Intel Xeon).", "melt, quench and vibrations of the glass with PET-MAD, 6 runs (105 atoms): 2,096 to 2,919 s each on 4 vCPUs (AMD EPYC).", "r²SCAN relaxation of the glass in our DFT code, 6 runs (105 atoms): 147 to 298 s each on 16 vCPUs (AMD EPYC, Intel Xeon).", "levels of the glass in our DFT code, once with HSE06 and twice with dielectric-dependent PBE0, 6 runs (105 atoms): 172 to 448 s each on 16 vCPUs (AMD EPYC, Intel Xeon).", "melt and quench of the film with PET-MAD, 16 runs (132 atoms): 1,744 to 2,681 s each on 4 vCPUs (AMD EPYC).", "relaxation of the sheet on the film with PET-MAD and D3, 16 runs (168 atoms): 298 to 774 s each on 4 vCPUs (AMD EPYC, Intel Xeon).", "r²SCAN+rVV10 relaxation of the stack in our DFT code, 16 runs (168 atoms): 59 to 331 s each on 16 vCPUs (AMD EPYC, Intel Xeon)."]}